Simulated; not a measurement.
{"material": "amorphous Y₀.₇Sc₀.₃O₁.₀₉N₀.₂₇ on Ge", "family": "amorphous insulators on silicon, germanium and other cubic channels", "design": {"channel": "Ge", "host": "Y", "guest": "Sc", "share": 0.3, "nitrogen": 0.2}, "what": "one periodic stack of amorphous Y₀.₇Sc₀.₃O₁.₀₉N₀.₂₇ and Ge(001), with two interfaces", "formula": "Sc16Y37Ge88N17O70", "method": "A stack is periodic, with two abrupt interfaces on Ge(001), and has no native oxide, interlayer, hydrogen or fixed charge. The insulator has just enough extra anions to take the electrons of the faces' cut bonds. The insulator was melted and quenched between the faces by the learned potential PET-MAD, with every mass set to 25 u, under restraints that keep the channel whole, its back bonds free of anions, the anions apart and the film unpolarised. Then r²SCAN relaxed it for up to about eight steps at one k-point, with the channel's inner planes held, and lined up the two sides by the potentials at their atoms. The insulator's edges are medians over 6 cells of the glass alone, which PET-MAD quenched and r²SCAN relaxed. They are from PBE0 with 1/ε∞ of exact exchange, in one snapshot of PET-MAD's zero-point and 300 K vibrations. The channel's edges are HSE06's at r²SCAN's lattice, with the valence edge raised as spin–orbit coupling raises r²SCAN's. The code is our DFT code, but for the channel's lattice and spin–orbit shift and the glass's ε∞, which are VASP's.", "check_against_measurements": {"summary": "This method failed its check, against internal photoemission from one group on 12 channels and photoemission from seven groups on silicon. Between channels, a change in the insulator's conduction edge over the channel's valence edge was 0.68 eV off (root mean square), where 0.5 was allowed and predicting no change gives 0.70. A change of insulator was 0.69 eV off for electrons, against 0.64, and 0.87 for holes, against 0.92. Without silica, both were about twice as far off as predicting no change. Against internal photoemission, the conduction edges of insulators other than silica lay 0.5 eV too low on silicon, on average, and 0.5 eV too high on germanium. Barriers for holes were 0.7 eV too high on average, and Al₂O₃'s and HfO₂'s on silicon 0.9 to 2.3 eV too high. Nine of the alloy channels weren't compared, SiGe among them. The channel's gap, which the barrier for electrons subtracts, is unchecked, as are the density, the permittivity and the bonds.", "properties": {}}, "caveats": ["The potential feels no long-range field, and it sets where the ions near the interface end up, and so the interface's dipole. Melting eight pairs again in r²SCAN moved their mean barriers by up to 0.7 eV, and the standard errors leave that out.", "A stack has a gap if r²SCAN gives it over 0.3 eV at its one k-point. The others are averaged in, and the mean is unsound if they are the majority.", "By our own rule, a cell is partly crystallised if its cations' strongest Bragg peak is over half a perfect crystal's. Glassy ones have 0.15 to 0.4 of it, and some lie between.", "The hybrid's gaps of these glasses can miss those of real films by about 2 eV either way. Silica's is 9.9 eV against a measured 8.9 (Afanas'ev and Stesmans, 2000)."], "this_stack": {"electron_barrier_ev": 2.142, "hole_barrier_ev": 1.427, "r2scan_gap_at_one_k_point_ev": 0.443}, "mean_of_all_stacks": {"electron_barrier_ev": 1.986, "hole_barrier_ev": 1.583, "percent_with_a_gap": 50.0}, "partly_crystallised": false, "strongest_bragg_peak_of_the_cations": 0.23, "mean_atom_of_the_channel_faces": {"bonds_to_insulator_anions": 1.938, "bonds_to_insulator_cations": 0.062, "bonds_along_the_face": 0.0, "share_with_under_four_bonds": 0.0}, "largest_force_left_ev_angstrom": 0.443, "quench_ps": 13.8, "structure_from_learned_potential": {"lattice_angstrom": [[11.361, 0.0, 0.0], [0.0, 11.361, 0.0], [0.0, 0.0, 32.479]], "sites_fractional": [["Ge", 0.9934, 0.0125, 0.4396], ["Ge", 0.2235, 0.2271, 0.4398], ["Ge", 0.0308, 0.5178, 0.4386], ["Ge", 0.2569, 0.7484, 0.4433], ["Ge", 0.5461, 0.0288, 0.4439], ["Ge", 0.7377, 0.2529, 0.434], ["Ge", 0.536, 0.5356, 0.4353], ["Ge", 0.7424, 0.7503, 0.4437], ["Ge", 0.1308, 0.3762, 0.392], ["Ge", 0.3811, 0.1217, 0.4006], ["Ge", 0.1271, 0.8823, 0.3987], ["Ge", 0.3793, 0.6322, 0.3934], ["Ge", 0.6251, 0.3847, 0.3909], ["Ge", 0.8828, 0.1383, 0.3918], ["Ge", 0.6356, 0.8819, 0.3946], ["Ge", 0.877, 0.6313, 0.3987], ["Ge", 0.0052, 0.2571, 0.3482], ["Ge", 0.2549, 0.001, 0.3529], ["Ge", 0.0045, 0.7535, 0.353], ["Ge", 0.257, 0.5043, 0.3497], ["Ge", 0.4966, 0.2512, 0.3518], ["Ge", 0.7557, 0.0075, 0.3501], ["Ge", 0.5052, 0.7573, 0.351], ["Ge", 0.7574, 0.5057, 0.3506], ["Ge", 0.125, 0.125, 0.3061], ["Ge", 0.375, 0.375, 0.3061], ["Ge", 0.125, 0.625, 0.3061], ["Ge", 0.375, 0.875, 0.3061], ["Ge", 0.625, 0.125, 0.3061], ["Ge", 0.875, 0.375, 0.3061], ["Ge", 0.625, 0.625, 0.3061], ["Ge", 0.875, 0.875, 0.3061], ["Ge", 0.0, 0.0, 0.2623], ["Ge", 0.25, 0.25, 0.2623], ["Ge", 0.0, 0.5, 0.2623], ["Ge", 0.25, 0.75, 0.2623], ["Ge", 0.5, 0.0, 0.2623], ["Ge", 0.75, 0.25, 0.2623], ["Ge", 0.5, 0.5, 0.2623], ["Ge", 0.75, 0.75, 0.2623], ["Ge", 0.125, 0.375, 0.2186], ["Ge", 0.375, 0.125, 0.2186], ["Ge", 0.125, 0.875, 0.2186], ["Ge", 0.375, 0.625, 0.2186], ["Ge", 0.625, 0.375, 0.2186], ["Ge", 0.875, 0.125, 0.2186], ["Ge", 0.625, 0.875, 0.2186], ["Ge", 0.875, 0.625, 0.2186], ["Ge", 0.0, 0.25, 0.1749], ["Ge", 0.25, 0.0, 0.1749], ["Ge", 0.0, 0.75, 0.1749], ["Ge", 0.25, 0.5, 0.1749], ["Ge", 0.5, 0.25, 0.1749], ["Ge", 0.75, 0.0, 0.1749], ["Ge", 0.5, 0.75, 0.1749], ["Ge", 0.75, 0.5, 0.1749], ["Ge", 0.125, 0.125, 0.1312], ["Ge", 0.375, 0.375, 0.1312], ["Ge", 0.125, 0.625, 0.1312], ["Ge", 0.375, 0.875, 0.1312], ["Ge", 0.625, 0.125, 0.1312], ["Ge", 0.875, 0.375, 0.1312], ["Ge", 0.625, 0.625, 0.1312], ["Ge", 0.875, 0.875, 0.1312], ["Ge", 0.0072, 0.997, 0.0861], ["Ge", 0.2512, 0.2492, 0.0841], ["Ge", 0.9977, 0.5033, 0.085], ["Ge", 0.2494, 0.7481, 0.0837], ["Ge", 0.5032, 0.9976, 0.0903], ["Ge", 0.7563, 0.2509, 0.0848], ["Ge", 0.5062, 0.4923, 0.0843], ["Ge", 0.7514, 0.7499, 0.0894], ["Ge", 0.1219, 0.3787, 0.04], ["Ge", 0.3949, 0.1212, 0.0437], ["Ge", 0.131, 0.8824, 0.036], ["Ge", 0.3809, 0.6208, 0.0418], ["Ge", 0.6458, 0.3802, 0.0357], ["Ge", 0.8798, 0.1176, 0.0425], ["Ge", 0.6207, 0.8673, 0.0486], ["Ge", 0.8779, 0.6447, 0.0419], ["Ge", 0.0045, 0.242, 0.9961], ["Ge", 0.3309, 0.9573, 0.9976], ["Ge", 0.9457, 0.8082, 0.9929], ["Ge", 0.2458, 0.5086, 0.9963], ["Ge", 0.5497, 0.2103, 0.9972], ["Ge", 0.7402, 0.9896, 0.0048], ["Ge", 0.5128, 0.7437, 0.9989], ["Ge", 0.7349, 0.5619, 0.9929], ["N", 0.4351, 0.8363, 0.5713], ["Y", 0.6232, 0.0623, 0.6728], ["Y", 0.8721, 0.2038, 0.7025], ["Y", 0.8732, 0.9345, 0.7663], ["O", 0.9559, 0.4153, 0.6955], ["O", 0.4395, 0.3837, 0.8732], ["O", 0.6594, 0.4079, 0.9107], ["O", 0.8016, 0.8763, 0.8674], ["Y", 0.0201, 0.8398, 0.8617], ["Sc", 0.755, 0.572, 0.574], ["O", 0.9874, 0.7276, 0.659], ["O", 0.518, 0.4285, 0.5927], ["N", 0.8458, 0.2515, 0.8743], ["O", 0.1117, 0.1237, 0.4593], ["O", 0.0052, 0.7836, 0.9413], ["Sc", 0.8881, 0.5754, 0.6736], ["N", 0.584, 0.943, 0.7752], ["O", 0.0689, 0.3365, 0.5697], ["N", 0.6143, 0.6473, 0.9671], ["O", 0.9122, 0.142, 0.5324], ["O", 0.2101, 0.8695, 0.6278], ["O", 0.6288, 0.0793, 0.9782], ["O", 0.2295, 0.0744, 0.5515], ["O", 0.7785, 0.691, 0.6974], ["Y", 0.5335, 0.7711, 0.511], ["O", 0.3791, 0.5707, 0.7202], ["Y", 0.6178, 0.8361, 0.8305], ["O", 0.1408, 0.6415, 0.8795], ["O", 0.31, 0.8631, 0.7885], ["Sc", 0.4947, 0.0099, 0.9144], ["O", 0.4863, 0.371, 0.6777], ["O", 0.6662, 0.6502, 0.8579], ["Sc", 0.0265, 0.6022, 0.924], ["O", 0.9902, 0.2255, 0.7587], ["Y", 0.6239, 0.7856, 0.7286], ["O", 0.2855, 0.1046, 0.7949], ["Sc", 0.0147, 0.2347, 0.9004], ["N", 0.9464, 0.4644, 0.7996], ["O", 0.811, 0.74, 0.5835], ["O", 0.1771, 0.2828, 0.8748], ["O", 0.4682, 0.8789, 0.8744], ["Y", 0.9371, 0.7552, 0.5351], ["O", 0.9979, 0.997, 0.7166], ["O", 0.2101, 0.4055, 0.7046], ["O", 0.9088, 0.9781, 0.6238], ["O", 0.1171, 0.7037, 0.5679], ["Y", 0.4952, 0.4774, 0.9332], ["Y", 0.5649, 0.3354, 0.7394], ["N", 0.5145, 0.1521, 0.7231], ["O", 0.4545, 0.0569, 0.6344], ["O", 0.4359, 0.3921, 0.7864], ["Y", 0.1083, 0.9825, 0.9411], ["O", 0.1061, 0.1855, 0.9564], ["O", 0.3018, 0.0475, 0.9528], ["N", 0.7482, 0.3539, 0.5699], ["O", 0.4622, 0.2196, 0.5464], ["Sc", 0.2987, 0.4642, 0.7599], ["Y", 0.3675, 0.1954, 0.6728], ["Sc", 0.6585, 0.3749, 0.6258], ["O", 0.2756, 0.3079, 0.6283], ["O", 0.0354, 0.9373, 0.8032], ["O", 0.2638, 0.2965, 0.4858], ["N", 0.8193, 0.8889, 0.9708], ["Y", 0.3034, 0.2351, 0.9285], ["Y", 0.5836, 0.3583, 0.5299], ["O", 0.1817, 0.3661, 0.792], ["Y", 0.4076, 0.8454, 0.6438], ["Y", 0.2865, 0.7302, 0.9157], ["Sc", 0.1386, 0.6988, 0.63], ["Sc", 0.3701, 0.7199, 0.7601], ["Sc", 0.0777, 0.075, 0.5213], ["O", 0.7293, 0.2145, 0.6497], ["O", 0.4966, 0.2518, 0.9479], ["O", 0.8101, 0.0788, 0.8069], ["Sc", 0.8297, 0.394, 0.9166], ["O", 0.7499, 0.2995, 0.7417], ["N", 0.4037, 0.1304, 0.878], ["N", 0.6095, 0.6648, 0.4537], ["O", 0.0516, 0.4452, 0.4863], ["O", 0.1461, 0.6252, 0.4516], ["Sc", 0.8158, 0.0585, 0.8707], ["O", 0.8377, 0.5655, 0.9481], ["O", 0.6906, 0.0498, 0.5679], ["O", 0.9132, 0.5551, 0.5424], ["N", 0.3293, 0.7512, 0.4924], ["N", 0.4315, 0.8248, 0.7116], ["N", 0.1899, 0.8896, 0.8909], ["Sc", 0.0416, 0.392, 0.7511], ["Y", 0.765, 0.7334, 0.9131], ["Y", 0.1199, 0.0765, 0.7619], ["O", 0.4758, 0.4617, 0.4796], ["O", 0.1748, 0.6128, 0.9635], ["O", 0.6304, 0.2519, 0.8105], ["Y", 0.9033, 0.3531, 0.5255], ["O", 0.7817, 0.7725, 0.783], ["O", 0.4226, 0.6159, 0.8957], ["Y", 0.4971, 0.0385, 0.5649], ["O", 0.3283, 0.6363, 0.635], ["Y", 0.0792, 0.0023, 0.6576], ["N", 0.2744, 0.4848, 0.548], ["O", 0.7621, 0.0486, 0.7215], ["Y", 0.7608, 0.0183, 0.5061], ["O", 0.9971, 0.1854, 0.6481], ["O", 0.5984, 0.6129, 0.547], ["O", 0.3239, 0.4141, 0.9621], ["O", 0.5426, 0.9666, 0.4959], ["O", 0.6474, 0.0628, 0.8894], ["O", 0.0588, 0.9076, 0.5251], ["N", 0.4162, 0.8443, 0.9682], ["Y", 0.2408, 0.8564, 0.5511], ["Y", 0.593, 0.2481, 0.8772], ["Y", 0.8142, 0.8209, 0.6428], ["N", 0.7835, 0.8223, 0.4914], ["Y", 0.1092, 0.4744, 0.8441], ["O", 0.9873, 0.049, 0.8946], ["Sc", 0.096, 0.516, 0.562], ["O", 0.2957, 0.5888, 0.803], ["O", 0.9017, 0.2918, 0.9596], ["O", 0.5298, 0.6889, 0.7862], ["Y", 0.4014, 0.9898, 0.7473], ["Y", 0.3309, 0.2634, 0.8293], ["O", 0.7602, 0.5204, 0.6343], ["N", 0.6603, 0.1325, 0.4588], ["Y", 0.0927, 0.3525, 0.6452], ["O", 0.9133, 0.6664, 0.8732], ["Sc", 0.3489, 0.4834, 0.6699], ["Y", 0.2805, 0.4929, 0.4835], ["Y", 0.2786, 0.2789, 0.5593], ["Y", 0.4214, 0.5867, 0.5774], ["Y", 0.8205, 0.6177, 0.8182], ["Sc", 0.6524, 0.1027, 0.7709], ["O", 0.7687, 0.3435, 0.4774], ["O", 0.2364, 0.0784, 0.703], ["O", 0.0774, 0.5303, 0.6239], ["O", 0.6357, 0.8752, 0.6627], ["Y", 0.3128, 0.9661, 0.845], ["Y", 0.8344, 0.2827, 0.8055], ["Y", 0.8418, 0.1456, 0.5978], ["Y", 0.4699, 0.5543, 0.835], ["O", 0.006, 0.4364, 0.9012]]}, "structure_after_r2scan": {"lattice_angstrom": [[11.361, 0.0, 0.0], [0.0, 11.361, 0.0], [0.0, 0.0, 32.479]], "sites_fractional": [["Ge", 0.9864, 0.0024, 0.4396], ["Ge", 0.2158, 0.2164, 0.4412], ["Ge", 0.0276, 0.5097, 0.4407], ["Ge", 0.2524, 0.7402, 0.4431], ["Ge", 0.5418, 0.0251, 0.4451], ["Ge", 0.7381, 0.2408, 0.4334], ["Ge", 0.5306, 0.525, 0.4358], ["Ge", 0.7324, 0.7405, 0.4462], ["Ge", 0.1249, 0.3676, 0.3931], ["Ge", 0.3764, 0.1168, 0.4005], ["Ge", 0.123, 0.8768, 0.3974], ["Ge", 0.3778, 0.6271, 0.3924], ["Ge", 0.6247, 0.3768, 0.3908], ["Ge", 0.8788, 0.1262, 0.3902], ["Ge", 0.6309, 0.877, 0.3954], ["Ge", 0.8732, 0.627, 0.3999], ["Ge", 0.9994, 0.2513, 0.3484], ["Ge", 0.2514, 0.997, 0.3526], ["Ge", 0.0006, 0.7484, 0.353], ["Ge", 0.2521, 0.4987, 0.3506], ["Ge", 0.494, 0.2476, 0.3519], ["Ge", 0.7499, 0.0003, 0.3498], ["Ge", 0.5028, 0.7547, 0.3508], ["Ge", 0.7546, 0.5029, 0.3511], ["Ge", 0.125, 0.125, 0.3061], ["Ge", 0.375, 0.375, 0.3061], ["Ge", 0.125, 0.625, 0.3061], ["Ge", 0.375, 0.875, 0.3061], ["Ge", 0.625, 0.125, 0.3061], ["Ge", 0.875, 0.375, 0.3061], ["Ge", 0.625, 0.625, 0.3061], ["Ge", 0.875, 0.875, 0.3061], ["Ge", 0.0, 0.0, 0.2623], ["Ge", 0.25, 0.25, 0.2623], ["Ge", 0.0, 0.5, 0.2623], ["Ge", 0.25, 0.75, 0.2623], ["Ge", 0.5, 0.0, 0.2623], ["Ge", 0.75, 0.25, 0.2623], ["Ge", 0.5, 0.5, 0.2623], ["Ge", 0.75, 0.75, 0.2623], ["Ge", 0.125, 0.375, 0.2186], ["Ge", 0.375, 0.125, 0.2186], ["Ge", 0.125, 0.875, 0.2186], ["Ge", 0.375, 0.625, 0.2186], ["Ge", 0.625, 0.375, 0.2186], ["Ge", 0.875, 0.125, 0.2186], ["Ge", 0.625, 0.875, 0.2186], ["Ge", 0.875, 0.625, 0.2186], ["Ge", 0.0, 0.25, 0.1749], ["Ge", 0.25, 0.0, 0.1749], ["Ge", 0.0, 0.75, 0.1749], ["Ge", 0.25, 0.5, 0.1749], ["Ge", 0.5, 0.25, 0.1749], ["Ge", 0.75, 0.0, 0.1749], ["Ge", 0.5, 0.75, 0.1749], ["Ge", 0.75, 0.5, 0.1749], ["Ge", 0.125, 0.125, 0.1312], ["Ge", 0.375, 0.375, 0.1312], ["Ge", 0.125, 0.625, 0.1312], ["Ge", 0.375, 0.875, 0.1312], ["Ge", 0.625, 0.125, 0.1312], ["Ge", 0.875, 0.375, 0.1312], ["Ge", 0.625, 0.625, 0.1312], ["Ge", 0.875, 0.875, 0.1312], ["Ge", 0.0073, 0.997, 0.0864], ["Ge", 0.2485, 0.2497, 0.0846], ["Ge", 0.9963, 0.503, 0.0856], ["Ge", 0.2463, 0.7482, 0.0847], ["Ge", 0.5009, 0.9986, 0.0907], ["Ge", 0.7536, 0.2538, 0.0855], ["Ge", 0.5028, 0.4932, 0.0847], ["Ge", 0.7495, 0.7508, 0.0899], ["Ge", 0.1156, 0.3758, 0.0403], ["Ge", 0.3872, 0.1181, 0.0443], ["Ge", 0.1258, 0.8762, 0.0364], ["Ge", 0.3736, 0.6193, 0.0428], ["Ge", 0.6367, 0.3775, 0.0356], ["Ge", 0.8775, 0.1194, 0.0447], ["Ge", 0.6168, 0.8667, 0.0492], ["Ge", 0.871, 0.6397, 0.0425], ["Ge", 0.9941, 0.2415, 0.9964], ["Ge", 0.3176, 0.9557, 0.9993], ["Ge", 0.9404, 0.8006, 0.9946], ["Ge", 0.2389, 0.504, 0.9976], ["Ge", 0.541, 0.2049, 0.9983], ["Ge", 0.7411, 0.9906, 0.0083], ["Ge", 0.5037, 0.7434, 0.0008], ["Ge", 0.723, 0.5592, 0.9949], ["N", 0.4215, 0.8214, 0.5725], ["Y", 0.598, 0.045, 0.6738], ["Y", 0.8497, 0.1751, 0.7046], ["Y", 0.8494, 0.9198, 0.7694], ["O", 0.9254, 0.3898, 0.6948], ["O", 0.417, 0.369, 0.8767], ["O", 0.6416, 0.3961, 0.9116], ["O", 0.7876, 0.8652, 0.8709], ["Y", 0.0019, 0.827, 0.8639], ["Sc", 0.7403, 0.5554, 0.5749], ["O", 0.96, 0.6883, 0.6593], ["O", 0.5065, 0.4147, 0.6009], ["N", 0.8234, 0.2412, 0.8752], ["O", 0.1049, 0.1124, 0.4599], ["O", 0.9904, 0.769, 0.9427], ["Sc", 0.8558, 0.5561, 0.6812], ["N", 0.5448, 0.9335, 0.7823], ["O", 0.0526, 0.3282, 0.5722], ["N", 0.6038, 0.6458, 0.9693], ["O", 0.9, 0.1253, 0.5358], ["O", 0.1886, 0.8572, 0.6298], ["O", 0.6332, 0.0833, 0.982], ["O", 0.213, 0.0582, 0.5514], ["O", 0.7491, 0.6762, 0.7029], ["Y", 0.5188, 0.7585, 0.5134], ["O", 0.3011, 0.5753, 0.7198], ["Y", 0.594, 0.8257, 0.835], ["O", 0.1244, 0.6364, 0.8803], ["O", 0.2673, 0.8524, 0.7878], ["Sc", 0.4674, 0.9987, 0.9157], ["O", 0.4195, 0.3661, 0.6915], ["O", 0.6492, 0.6418, 0.8613], ["Sc", 0.0144, 0.59, 0.9246], ["O", 0.9642, 0.2076, 0.7608], ["Y", 0.5955, 0.7776, 0.7335], ["O", 0.2622, 0.0948, 0.7965], ["Sc", 0.9967, 0.2294, 0.9008], ["N", 0.9212, 0.4534, 0.7987], ["O", 0.786, 0.7256, 0.5843], ["O", 0.1593, 0.2749, 0.8762], ["O", 0.4383, 0.862, 0.8775], ["Y", 0.921, 0.7398, 0.539], ["O", 0.971, 0.9865, 0.7189], ["O", 0.1689, 0.379, 0.707], ["O", 0.8883, 0.9493, 0.6283], ["O", 0.1022, 0.6884, 0.5714], ["Y", 0.4813, 0.471, 0.9333], ["Y", 0.5392, 0.3167, 0.7426], ["N", 0.4913, 0.1351, 0.7243], ["O", 0.4333, 0.0443, 0.6356], ["O", 0.4133, 0.3833, 0.7884], ["Y", 0.0896, 0.9788, 0.9416], ["O", 0.0935, 0.1824, 0.9573], ["O", 0.2856, 0.0427, 0.9545], ["N", 0.7285, 0.3501, 0.5678], ["O", 0.4447, 0.2085, 0.5506], ["Sc", 0.2738, 0.4444, 0.7589], ["Y", 0.3407, 0.1855, 0.676], ["Sc", 0.6582, 0.3559, 0.6248], ["O", 0.245, 0.2801, 0.6291], ["O", 0.0098, 0.9241, 0.8057], ["O", 0.253, 0.2844, 0.4876], ["N", 0.8235, 0.8939, 0.9739], ["Y", 0.2886, 0.2312, 0.9289], ["Y", 0.5508, 0.3609, 0.5353], ["O", 0.157, 0.3516, 0.7924], ["Y", 0.3911, 0.8316, 0.6466], ["Y", 0.2726, 0.7262, 0.9156], ["Sc", 0.1218, 0.6875, 0.6334], ["Sc", 0.3341, 0.7091, 0.7611], ["Sc", 0.0618, 0.0563, 0.521], ["O", 0.7124, 0.1914, 0.6494], ["O", 0.4832, 0.2361, 0.9493], ["O", 0.7831, 0.0642, 0.8092], ["Sc", 0.8115, 0.3858, 0.9166], ["O", 0.725, 0.2723, 0.742], ["N", 0.3828, 0.1188, 0.8787], ["N", 0.6063, 0.6475, 0.4574], ["O", 0.0514, 0.4484, 0.4905], ["O", 0.1467, 0.6147, 0.4489], ["Sc", 0.7955, 0.0478, 0.873], ["O", 0.8226, 0.5542, 0.95], ["O", 0.675, 0.0289, 0.569], ["O", 0.9037, 0.5412, 0.5473], ["N", 0.3187, 0.7425, 0.4929], ["N", 0.407, 0.8138, 0.7147], ["N", 0.171, 0.8851, 0.8925], ["Sc", 0.0183, 0.3726, 0.7503], ["Y", 0.7513, 0.7207, 0.9142], ["Y", 0.0961, 0.0606, 0.7649], ["O", 0.4634, 0.4448, 0.4771], ["O", 0.1665, 0.6027, 0.9635], ["O", 0.6044, 0.2404, 0.8111], ["Y", 0.8953, 0.3442, 0.5277], ["O", 0.7493, 0.7648, 0.7868], ["O", 0.4029, 0.6049, 0.8965], ["Y", 0.4818, 0.0255, 0.5669], ["O", 0.3186, 0.6386, 0.6376], ["Y", 0.0615, 0.9873, 0.661], ["N", 0.2737, 0.4695, 0.5504], ["O", 0.7312, 0.0202, 0.7243], ["Y", 0.7485, 0.0063, 0.5074], ["O", 0.9746, 0.1606, 0.6485], ["O", 0.5783, 0.5868, 0.5472], ["O", 0.3182, 0.4054, 0.9655], ["O", 0.5345, 0.9554, 0.4958], ["O", 0.6239, 0.0464, 0.8912], ["O", 0.0424, 0.8905, 0.5289], ["N", 0.4069, 0.8454, 0.9707], ["Y", 0.2248, 0.843, 0.554], ["Y", 0.5729, 0.2346, 0.8786], ["Y", 0.7865, 0.7956, 0.6454], ["N", 0.7743, 0.8107, 0.4937], ["Y", 0.0884, 0.4701, 0.8419], ["O", 0.9678, 0.0449, 0.8966], ["Sc", 0.0962, 0.504, 0.5651], ["O", 0.2662, 0.567, 0.8054], ["O", 0.8886, 0.2868, 0.9602], ["O", 0.4981, 0.6748, 0.7877], ["Y", 0.3715, 0.9784, 0.7489], ["Y", 0.3082, 0.2527, 0.8306], ["O", 0.7459, 0.5077, 0.6359], ["N", 0.6541, 0.1297, 0.4612], ["Y", 0.0643, 0.3314, 0.6457], ["O", 0.8964, 0.6516, 0.8738], ["Sc", 0.2903, 0.4778, 0.6701], ["Y", 0.2707, 0.4816, 0.4854], ["Y", 0.2601, 0.2595, 0.5614], ["Y", 0.4114, 0.5771, 0.5832], ["Y", 0.7971, 0.6069, 0.8194], ["Sc", 0.6255, 0.0856, 0.7733], ["O", 0.8037, 0.3302, 0.4705], ["O", 0.2105, 0.0627, 0.7054], ["O", 0.1174, 0.5093, 0.6285], ["O", 0.6079, 0.8562, 0.6634], ["Y", 0.2929, 0.9542, 0.8449], ["Y", 0.8102, 0.2695, 0.8055], ["Y", 0.8287, 0.1124, 0.6003], ["Y", 0.4395, 0.5403, 0.8349], ["O", 0.9881, 0.4271, 0.9003]]}, "definitions": "The barrier for holes is the channel's valence edge less the insulator's, and that for electrons is the insulator's conduction edge less the channel's. By our own rule, the glass's valence edge passes over one filled level for every 20 anions, which in oxides usually puts it 0.2 to 0.7 eV under the highest, and with nitrogen can put it further. Its conduction edge passes over up to as many empty levels that are spread over fewer than ten atoms.", "run_times": ["r²SCAN and HSE06 on the channel's crystal in our DFT code (8 atoms): 44 s on 16 vCPUs (Intel Xeon).", "melt, quench and vibrations of the glass with PET-MAD, 6 runs (104 atoms): 2,181 to 2,234 s each on 4 vCPUs (AMD EPYC).", "r²SCAN relaxation of the glass in our DFT code, 6 runs (104 atoms): 133 to 477 s each on 16 vCPUs (AMD EPYC, Intel Xeon).", "levels of the glass in our DFT code, once with HSE06 and twice with dielectric-dependent PBE0, 6 runs (104 atoms): 210 to 479 s each on 16 vCPUs (AMD EPYC, Intel Xeon).", "melt and quench of the insulator on the channel with PET-MAD, 10 runs (228 atoms): 838 to 1,680 s each on 16 vCPUs (AMD EPYC).", "r²SCAN relaxation of the stack in our DFT code, 10 runs (228 atoms): 310 to 1,048 s each on 16 vCPUs (AMD EPYC, Intel Xeon)."]}